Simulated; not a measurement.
{"formula": "CsRb2CdH5", "space_group": "I4/mcm", "property": "point defect", "of": {"defect": "Rb on Cs's site"}, "method": {"name": "r²SCAN supercell at one k-point, searched from several starting structures in PBEsol, corrected for its size, and set against HSE06's band edges", "program": "VASP 6.6.1, with our DFT code for the band edges and the permittivity, and pydefect 0.10.1 for the correction"}, "notes": ["Charges from +2 to −2 were calculated, in a supercell of 72 atoms whose images lie 11.4 Å apart. There, at one mean-value k-point, away from Γ, VASP relaxed 17 defect structures with PBEsol, and then, with r²SCAN, the best at each charge that the defect held. A relaxation stops, often at its first step in the second functional, once it is predicted to gain under 4 meV more in the first or 8 meV in the second, and that gain is counted. One that runs out of steps may have up to 50 meV left. The size correction (after Kumagai and Oba) uses a static permittivity of 7.4 to 8.1 by axis.", "An electron that might trap itself beside it wasn't sought. This Rb has no valence electron left to give once the defect's charge is 0, so at +2 the further holes are on the host's atoms. Only the nearest neighbours are listed, so longer bonds may be left out. HSE06 often makes so wide a gap too narrow, by a few tenths of an eV or, in the widest, by over 2 eV, so levels may lie further from one edge or both than is given, and one just inside the true gap may be missed. The edges' error also passes into the formation energies of charged states, and of those with a shallow or localised carrier.", "The remaining notes are on the crystal's structure and ground state.", "The gap in r²SCAN is typically 20 to 30% too narrow, by our tests."], "caution": "Some of these results are doubtful; see the notes after them.", "values": {"host_band_gap_eV": 3.79, "stable_charges": [2, 0], "transition_levels": [{"charges": "+2/0", "above_valence_band_eV": 0.92, "below_conduction_band_eV": 2.86}], "formation_energy_with_fermi_level_at_valence_band_top_eV": {"+2": -1.8, "+1": -0.46, "0": 0.05}, "formation_energy_with_fermi_level_in_mid_gap_eV": 0.05, "growth_for_these_energies": {"chemical_potentials_from_elements_at_0_K_eV": {"Rb": -0.19, "Cs": -0.24}, "in_equilibrium_with": ["solid Cs₃CdH₅ from the Materials Project", "solid Rb₃Cd₁₆ (structure by analogy)", "solid RbH from the Materials Project"]}, "capture_of_a_carrier": {"charge_before": 2, "captures": "electron", "zero_phonon_line_eV": 2.44, "relaxation_energy_eV": 0.85, "mean_phonon_energy_meV": 118, "huang_rhys_factor": null, "classical_barrier_to_nonradiative_capture_eV": 0.75, "emission_peak_if_radiative_eV": 1.59, "emission_width_at_300_K_eV": 0.75}}, "structure": {"cell": {"a": 8.079, "c": 12.334}, "sites": [["Cs", "4a", 0, 0, 0.25], ["Rb", "8h", 0.1804, 0.6804, 0], ["Cd", "4b", 0, 0.5, 0.25], ["H", "4c", 0, 0, 0], ["H", "16l", 0.1269, 0.6269, 0.3413]], "relaxed_in": "r²SCAN", "starting_structure": "a calculated one from the Alexandria database"}, "ground_state": {"method": "r²SCAN", "program": "our DFT code", "energy_above_hull_meV_per_atom": 0, "magnetic_order": "none"}, "notes_on_the_results": {"notes": ["Aligned by the mean electrostatic potential, HSE06's valence-band top lies 0.46 eV below r²SCAN's, and its conduction-band bottom 0.16 eV above r²SCAN's, whose gap is 3.16 eV with the supercell's settings. Unless it is said below, a deep level stays put while those edges move, so its depth changes by that edge's shift.", "The level (+2/0) takes more than one electron at once (negative U), and there the charge +1 lies 0.42 eV higher.", "At a charge of 0, it has 10 H at 2.99 to 3.38 Å, where Cs had 10 H at 3.08 to 3.38 Å. At a charge of +2, it has 10 H at 2.75 to 3.36 Å, where Cs had 10 H at 3.08 to 3.38 Å, and lies 0.5 Å off the site, and 2 H atoms have moved 1.3 to 1.7 Å off their sites, and two H have formed a bond of 0.75 Å.", "By these energies the crystal can't form from H₂ at 1000 K and 1 bar (−0.71 eV for H), so the growth that needs the least of that gas is taken, whether or not it is the best.", "At a charge of +2 the defect can capture an electron from the conduction-band bottom, which frees 2.44 eV. The atoms then move, by 5.9 amu^½ Å in mass-weighted distance, and give 0.85 eV to phonons, so the emission peaks at 1.59 eV. Of that relaxation, 0.36 eV is the correction for the cell's size, mostly for the ions' polarisation beyond it. The motion and its forces are only those within the cell. By the forces that set off that motion, the phonons' mean energy is 118 meV, and so the Huang–Rhys factor is 7.2. That makes the band 0.74 eV wide at half its height in the cold, and 0.75 eV at 300 K. The two states' parabolas cross 0.75 eV up, which is the classical barrier to capture without light. Any error in HSE06's gap passes into these energies. This capture is at the level (+2/+1), 1.34 eV above the valence-band top and 2.44 eV below the conduction-band bottom. That isn't among the levels above, since the state at a charge of +1 misses being stable by 0.42 eV where it comes nearest. In that state, with one unpaired electron and 38% of the atoms' spin on one Cd, it has 10 H at 2.80 to 3.41 Å, where Cs had 10 H at 3.08 to 3.38 Å, and lies 0.4 Å off the site, and 2 H atoms have moved 1.3 to 1.7 Å off their sites, and two H have formed a bond of 0.81 Å. Stiff modes rule the phonons' mean energy, and far softer ones the atoms' motion, so that Huang–Rhys factor can't be trusted. In our tests in GaN, this method's emission peaks were 0.15 to 0.9 eV too low.", "With the Fermi level less than 0.90 eV above the valence-band top its energy is below zero, so it would form until it had pushed the Fermi level back."], "on_the_method": {"known_error": "This sort of defect wasn't checked systematically, but donors' levels deeper than 0.1 eV were 0.4 eV from measured ones on average, and anion vacancies' 0.6 eV; formation energies were 0.5 eV off for Schottky and Frenkel pairs, nearly all in halides, and a like calculation of neutral oxygen vacancies was 0.8 eV off."}}, "run_times": {"this_property": ["Our DFT code, r²SCAN single point (18 atoms, 3×3×3 k-mesh): 7 s on 4 vCPUs (Intel Xeon).", "Our DFT code, HSE06 single point with band energies (18 atoms, 16 k-points, bands at 1 k-point): 44 s on 16 vCPUs (Intel Xeon).", "Our DFT code, r²SCAN single point with band energies (18 atoms, 75 k-points, bands at 4 k-points): 11 s on 4 vCPUs (Intel Xeon).", "Our DFT code, r²SCAN DFPT Γ-point phonons, permittivity and Born charges with their ground state (18 atoms, 3×3×3 k-mesh, further k-points of its own for the field's response): 42 s on 16 vCPUs (Intel Xeon).", "pydefect, finite-size charge corrections, 19 runs: 1 to 4 s each on 4 vCPUs (AMD EPYC), summing to 38 s.", "Its runs, timed or not, include those on the perfect crystal, and any on an element, but not those behind its hull of competing phases."]}}